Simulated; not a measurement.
{"formula": "CuBO2", "space_group": "I-42d", "property": "point defect", "of": {"defect": "B vacancy"}, "method": {"name": "r²SCAN supercell at one k-point, searched from several starting structures in PBEsol, corrected for its size, and set against HSE06's band edges", "program": "VASP 6.6.1, with our DFT code for the band edges and the permittivity, our DFT code for the search for higher spins, and pydefect 0.10.1 for the correction"}, "notes": ["Charges from +1 to −3 were calculated, in a supercell of 104 atoms whose images lie 9.7 Å apart. There, at one mean-value k-point, away from Γ, VASP relaxed 20 defect structures with PBEsol, and then, with r²SCAN, the best at each charge that the defect held. A relaxation stops, often at its first step in the second functional, once it is predicted to gain under 4 meV more in the first or 8 meV in the second, and that gain is counted. One that runs out of steps may have up to 50 meV left. The size correction (after Kumagai and Oba) uses a static permittivity of 9.9 to 11.2 by axis.", "The remaining notes are on the crystal's structure and ground state.", "r²SCAN binds monovalent Cu in oxides too weakly against divalent Cu and the metal, by about 0.1 eV for each Cu atom in our test against measurement. So it makes Cu₂O unstable against CuO and Cu, though the real one is stable.", "r²SCAN puts Cu's and Ag's filled d levels too high, so such a compound's gap is typically 0.8 to 1.5 eV too narrow, and can close."], "caution": "Some of these results are doubtful; see the notes after them.", "structure": {"cell": {"a": 4.326, "c": 6.856}, "sites": [["Cu", "4a", 0, 0, 0], ["B", "4b", 0, 0, 0.5], ["O", "8d", 0.3694, 0.25, 0.125]], "relaxed_in": "r²SCAN", "starting_structure": "a guess, made by putting other elements into a known structure and scaling its cell"}, "values": {"host_band_gap_eV": 2.9, "stable_charges": null, "transition_levels": [{"charges": "0/-1", "above_valence_band_eV": null, "below_conduction_band_eV": null}, {"charges": "-1/-2", "above_valence_band_eV": null, "below_conduction_band_eV": null}, {"charges": "-2/-3", "above_valence_band_eV": null, "below_conduction_band_eV": null}], "formation_energy_with_fermi_level_at_valence_band_top_eV": {"0": null, "-1": null, "-2": null, "-3": 4.46}, "formation_energy_with_fermi_level_in_mid_gap_eV": null, "growth_for_these_energies": {"favours_the_defect": "most", "chemical_potentials_from_elements_at_0_K_eV": {"B": -4.24}, "in_equilibrium_with": ["the phases into which the crystal would decompose, in its place", "elemental Cu", "solid CuB₂O₄ from the Materials Project", "solid CuO from the Materials Project"]}, "opposite_growth": {"chemical_potentials_from_elements_at_0_K_eV": {"B": -3.47}, "in_equilibrium_with": ["the phases into which the crystal would decompose, in its place", "elemental Cu", "solid CuB₂O₄ from the Materials Project", "solid B₂O₃ from the Materials Project"], "adds_to_formation_energy_eV": 0.76}, "unpaired_electrons": {"-1": null, "-2": 1, "-3": 0}}, "ground_state": {"method": "r²SCAN", "program": "our DFT code", "energy_above_hull_meV_per_atom": 232, "magnetic_order": "none"}, "notes_on_the_results": {"notes": ["Aligned by the mean electrostatic potential, HSE06's valence-band top lies 1.43 eV below r²SCAN's, and its conduction-band bottom 0.35 eV above r²SCAN's, whose gap is 1.12 eV with the supercell's settings. Unless it is said below, a deep level stays put while those edges move, so its depth changes by that edge's shift.", "The level (0/−1) isn't settled: at a charge of 0, its hole might trap itself in so polar a crystal, and no distortion that would trap it was calculated. It isn't known whether the defect can turn positive.", "At a charge of −3, its 4 nearest O (at first 1.49 Å away) move about 0.3 Å outwards. At a charge of −2, with one unpaired electron and 48% of the atoms' spin on four Cu, its 4 nearest O (at first 1.49 Å away) move about 0.3 Å outwards. At a charge of −1, its 4 nearest O (at first 1.49 Å away) move about 0.25 Å outwards.", "These energies put the crystal 232 meV per atom above its competing phases of other formulas, so it is taken as level with them, which narrows the chemical potentials' range or fixes them.", "Where a closed shell's last filled and first empty orbitals lay close in energy and were at least partly localised, our DFT code relaxed it in r²SCAN both without spin and as a triplet. For the charge of −1, where they lay 0.03 eV apart, the triplet lies 1.30 eV higher than the closed shell once the spread carriers have moved with the band edges (0.13 eV lower before). So the spin at −1 is unsure in r²SCAN. No state with opposed spins and no net moment was sought.", "The following capture's numbers are only for information, and aren't settled, since the energy of one of its two charges isn't. At a charge of −2 the defect can capture a hole from the valence-band top, which frees 1.77 eV. The atoms then move, by 3.0 amu^½ Å in mass-weighted distance, and give 0.21 eV to phonons, so the emission peaks at 1.56 eV. Of that relaxation, 0.18 eV is the correction for the cell's size, mostly for the ions' polarisation beyond it. The motion and its forces are only those within the cell. They relax too little within the cell for the phonons' energy to be told from noise, but by a classical estimate the band is 0.25 eV wide at half its height at 300 K. As it came, that energy is 49 meV, for a Huang–Rhys factor of 4.4, which is only for information. The two states' parabolas cross 2.8 eV up, which is the classical barrier to capture without light. Any error in HSE06's gap passes into these energies. With so little relaxation the barrier can't be told from noise either. The hole is taken from its band's edge, though by this method it first traps itself in this crystal, by 0.56 eV, which would lower the zero-phonon line by as much. In our tests in GaN, this method's emission peaks were 0.15 to 0.9 eV too low.", "At a charge of +1 at least one starting structure didn't settle, or rearranged the whole cell, and is left out. At a charge of −1 or above, the vacancy's holes can bond the anions around it in many ways. So further starting structures brought those anions together, or moved one towards the empty site. The most promising new structures, if any, were also relaxed in r²SCAN, and count where it finds them clearly lower. A still lower one isn't ruled out.", "This method gives each carrier all of its band edge's move from r²SCAN to HSE06, or none of it, though a carrier may really take a part. Carriers that several atoms near the defect share are given none, which may leave the calculated state too low at a charge of −1 and −2. So the energy at a charge of −1 or −2 turns on that, and isn't settled. That leaves the list of stable charges, the formation energy in mid-gap and the levels (0/−1), (−1/−2) and (−2/−3) unsettled.", "These further numbers aren't settled. With a calculated band mass of 5.3 free-electron masses, a hydrogen-like model would bind the hole at a charge of 0 by roughly 0.68 eV, though it doesn't hold for so tight an orbit.", "These numbers aren't settled, and are only for information. The charges that came out stable are 0, −1, −2 and −3. With the Fermi level at the valence-band top, the formation energy came out at −0.09 eV or less at a charge of 0, 0.14 eV at −1 and 1.91 eV at −2. A bound isn't a run's energy, but that of the next charge with a weakly bound carrier added. Counted from the valence-band top, the runs put the level (−1/−2) at 1.77 eV and the level (−2/−3) at 2.55 eV. In mid-gap the formation energy came out at −1.31 eV.", "O₂ is taken as no richer than at 1000 K and 1 bar, and all else is at 0 K. With the Fermi level less than 1.42 eV below the conduction-band bottom its energy is below zero, so it would form until it had pushed the Fermi level back. No growth is in equilibrium with so unstable a crystal. Its own atoms' chemical potentials are on average 0.23 eV higher than those that are used, and one element's may be many times that, which would shift the formation energies, but not the levels. When neutral it costs about nothing, so it mixes freely with the host.", "The size correction reaches 2.0 eV, so the energy at a charge of −3 is less sure. HSE06 often makes so wide a gap too narrow, by a few tenths of an eV or, in the widest, by over 2 eV, so levels may lie further from one edge or both than is given, and one just inside the true gap may be missed. The edges' error also passes into the formation energies of charged states, and of those with a shallow or localised carrier."], "on_the_method": {"known_error": "This sort of defect wasn't checked systematically, but donors' levels deeper than 0.1 eV were 0.4 eV from measured ones on average, and anion vacancies' 0.6 eV; formation energies were 0.5 eV off for Schottky and Frenkel pairs, nearly all in halides, and a like calculation of neutral oxygen vacancies was 0.8 eV off."}}, "run_times": {"this_property": ["Our DFT code, r²SCAN single point (8 atoms, 128 k-points): 5 s on 4 vCPUs (AMD EPYC).", "Our DFT code, HSE06 single point with band energies (8 atoms, 245 k-points, bands at 1 k-point): 13 min on 16 vCPUs (AMD EPYC).", "Our DFT code, r²SCAN single point with band energies (8 atoms, 7×7×7 k-mesh, bands at 4 k-points): 8 s on 4 vCPUs (AMD EPYC).", "Our DFT code, r²SCAN DFPT Γ-point phonons, permittivity and Born charges with their ground state (8 atoms, 7×7×7 k-mesh, further k-points of its own for the field's response): 22 s on 16 vCPUs (AMD EPYC).", "pydefect, finite-size charge corrections, 29 runs: 2 to 6 s each on 4 vCPUs, summing to 78 s.", "Our DFT code, r²SCAN relaxation of a supercell's atoms, to compare its spins, 2 runs (103 atoms, 1 k-point, 2 steps): 2.3 min and 7.2 min (spin-polarised) on 4 vCPUs (Intel Xeon).", "Its runs, timed or not, include those on the perfect crystal, and any on an element, but not those behind its hull of competing phases."]}}